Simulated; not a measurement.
{"formula": "TlCdSnCl5", "space_group": "C2/c", "property": "orbital make-up of the electronic states", "method": {"name": "r²SCAN+rVV10, with Löwdin's projections of the states", "program": "our DFT code", "known_error": "In our tests on 61 crystals, our DFT code and VASP agreed within 0.05 eV on a centre and 1 point on a share nine times in ten, but another choice of orbitals often changes a share by 10 to 60% of itself, and typically moves a centre by 0.1 eV, or by 0.3 for an early metal's d and 0.7 for a metal's p."}, "notes": ["Our DFT code projects the states on free atoms' orbitals, made orthogonal by Löwdin's method, and our own script averages over energy, so counts and shares are approximate.", "A shell's centre is the mean energy of the middle 80% of its filled states, over all its element's atoms, and its marks are the means around their 10% and 90% points. Its count includes its share of the bonds, so a formally empty shell has one too.", "In our tests against measurement (in arXiv:1505.05245 and arXiv:2007.11150), r²SCAN put the d states of Zn and Cd 1.6 to 3.2 eV too high.", "Energies are from the valence-band top, and states are counted down to −17 eV. A shell may have gaps between its marks, so its centre is a mean and needn't be a level. Weight in a distant band can pull a mark far out, and the centre too.", "The shares of the highest filled and the lowest empty state are means over any states that are degenerate with them. Those within 0.3 eV can differ, since a flatter band nearby can outweigh that state.", "The rest of the states lies in shells that aren't named, such as most elements' outer s, or in no orbital, as between the atoms. Most metals' empty p shells aren't projected on, so their neighbours' counts and shares take in part of that weight.", "These states are calculated without spin–orbit coupling, which would split Sn 5p and Tl 6p.", "The remaining notes are on the crystal's structure and ground state.", "Without spin–orbit coupling, the gap in r²SCAN+rVV10 of a halide of Tl or Pb is typically about 10% too narrow.", "With spin–orbit coupling a gap in r²SCAN+rVV10 is usually too narrow, so it needn't be nearer the real one than the gap without."], "structure": {"cell": {"a": 8.916, "b": 12.307, "c": 9.693, "beta": 111.96}, "sites": [["Tl", "4e", 0, 0.3507, 0.25], ["Cd", "4e", 0, 0.6779, 0.25], ["Sn", "4a", 0, 0, 0], ["Cl", "4e", 0, 0.1032, 0.25], ["Cl", "8f", 0.1308, 0.2085, 0.617], ["Cl", "8f", 0.1784, 0.4324, 0.9633]], "relaxed_in": "r²SCAN+rVV10", "starting_structure": "a calculated one from the Alexandria database"}, "values": {"filled_shells": {"Tl 6s": {"electrons_per_atom": 2.0, "centre_eV": -3.77, "lower_mark_eV": -5.1, "upper_mark_eV": -1.4}, "Tl 6p": {"electrons_per_atom": 0.7, "centre_eV": null, "lower_mark_eV": null, "upper_mark_eV": -2.2}, "Cd 4d": {"electrons_per_atom": 10.0, "centre_eV": -8.04, "lower_mark_eV": -8.1, "upper_mark_eV": -7.4}, "Sn 5s": {"electrons_per_atom": 2.0, "centre_eV": -4.54, "lower_mark_eV": -7.7, "upper_mark_eV": -0.2}, "Sn 5p": {"electrons_per_atom": 1.3, "centre_eV": null, "lower_mark_eV": null, "upper_mark_eV": -2.6}, "Cl 3p": {"electrons_per_atom": 5.5, "centre_eV": -2.73, "lower_mark_eV": -4.6, "upper_mark_eV": -1.6}}, "shares_within_0.3_eV_of_the_valence_band_top_percent": {"Cl 3p": 61, "Sn 5s": 34, "Sn 5p": 1, "Tl 6p": 1, "the rest": 3}, "shares_within_0.3_eV_of_the_conduction_band_bottom_percent": {"Sn 5p": 33, "Tl 6p": 18, "Cl 3p": 13, "the rest": 36}, "shares_of_the_highest_filled_state_percent": {"Cl 3p": 61, "Sn 5s": 36, "Tl 6p": 1, "the rest": 2}, "shares_of_the_lowest_empty_state_percent": {"Sn 5p": 31, "Tl 6p": 28, "Cl 3p": 10, "the rest": 30}}, "ground_state": {"method": "r²SCAN+rVV10", "program": "our DFT code", "energy_above_hull_meV_per_atom": 99, "magnetic_order": "none"}, "notes_on_the_results": {"notes": ["Part of Tl 6p lies far down, among the s bands, which pull its lower mark down to −15.2 eV, and can pull its centre too, which comes out at −5.61 eV, so neither is given as a value.", "Part of Sn 5p lies far down, among the s bands, which pull its lower mark down to −15.1 eV, and can pull its centre too, which comes out at −5.28 eV, so neither is given as a value."]}, "run_times": {"this_property": ["Our DFT code, r²SCAN+rVV10 single point with density of states (16 atoms, 48 k-points, 448-point k-mesh for the density of states): 78 s on 16 vCPUs (Intel Xeon)."]}}